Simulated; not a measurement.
{"film": "borosilicate glass with four B to 15 Si", "guest": "Pd", "method": "Plane-wave PAW DFT in our DFT code, at Γ, in fixed periodic cells with one added atom of the guest. Many starts were proposed by a learned potential, and r²SCAN found every structure here, with a cutoff of 330 eV, coarse grids and a held total spin. Energies are single points at those structures, with a free spin and the program's search for lower electronic states, in r²SCAN, r²SCAN+rVV10 and PBEsol at 570 eV, and in HSE06 and DD-PBE0 at 510 eV. (The cutoffs are smooth, and the program's warnings quote their upper ends, 10% higher.) Another method may prefer another site, spin or path than r²SCAN's. DD-PBE0 is PBE0 with 1/ε∞ of exact exchange, here 0.47. A full shell with a wide gap was tested for a magnetic state only in r²SCAN. There is no spin–orbit coupling, and no thermal or zero-point term. A cell's highest filled and lowest empty Kohn–Sham levels are given where they lie at the guest, shifted for its images, which can put them outside the gap.", "cells": "The film is modelled by 5 periodic cells, with no surface, which were chosen from 12 for a low energy and a wide gap. Each was built from chosen groups, with no dangling bond, by Wooten, Winer and Weaire's bond switching on our own rough springs, at a chosen 2.12 g/cm³, so its chemistry is assumed, and a deposited film has more defects. The learned potential PET-MAD-S 1.6 then relaxed each, with or without a brief anneal, and kept whichever of 40 or more local disturbances lowered it, and r²SCAN+rVV10 relaxed it to zero stress. This record uses 2 of them.", "check_against_measurements": "We found no measured energy of solution or charge level to check these against. Ten ions' bonds in silica, two silicate glasses and As₂Se₃ were a mean of 3.7% from those in X-ray absorption, and mostly too long, which missed our mark of 3%. The measured ions have compensating charges nearby, which these lack, and six are in a glass of another composition.", "known_errors": "Cells scatter by a median 0.14 eV, and in 10 trials another seed's first search moved the stablest energy by a mean of 0.15 eV (each about 6% of a typical one), and at worst by 0.65 eV. In cells four times as large, 9 energies at charge +1 moved by a mean of 0.02 eV (about 1%), 16 at +2 by 0.10 eV (2%), and 10 at higher charges by 0.25 eV (5%), and at worst by 0.53 eV. About a tenth of charged sites have a potential that is centred away from the guest, and can be further off. VASP's r²SCAN, at the same structures, differed from 21 energies of solution by a mean of 0.04 eV (1.5%). A search twice as hard found a site over 0.1 eV lower for 16 of 81 charges, and ended that much higher for 3. Real films have rarer and deeper sites, and other defects, than a few small cells do, and their density may differ.", "film_alone": {"atoms_in_a_cell": {"Si": 30, "B": 8, "O": 72}, "density_g_per_cm3": 2.11, "r²SCAN_permittivity_at_Γ_as_a_median_of_three_cells": {"static": 3.62, "optical": 2.11}, "gap_at_Γ_eV": {"r²SCAN": 6.36, "r²SCAN+rVV10": 6.22, "PBEsol": 5.68, "HSE06": 7.48, "DD-PBE0": 10.54}}, "definitions": "An energy of solution is that of moving one atom from its own crystal (fcc Pd, relaxed in each semilocal method on a dense mesh), or from the vacuum, to the lowest site found in a cell. Any electrons go to or from the middle of that method's gap. A real contact sets another Fermi level, and each eV higher adds the charge × 1 eV, so a negative energy needn't mean that the metal dissolves. A charge is the whole cell's, and needn't be the guest's oxidation state. Its images are corrected by Kumagai and Oba's scheme. Charges from −1 to +2 were tried. A learned potential relaxed over 100 starts in a cell, in its voids and its bonds, and at each charge r²SCAN relaxed the lowest few and some others. The guest replaces no atom, so a slow reaction with the film could end lower. A charge has values only if r²SCAN leaves no loose electron, hole or spin in the film in at least half of the cells, though the film's own bonds may take up or give a pair of electrons. A level under 0 or over the gap lies in a band. Two of the film's atoms count as bonded up to 0.33 Å over their covalent radii's sum, unless both are Si, Ge, B or P and they share two or more N, O or C neighbours. A bond is listed as broken or made only if their distance also changes by over 0.5 Å, and a metal's contacts with metals, Si or Ge aren't listed.", "stablest_charge_at_mid-gap": {"r²SCAN": "0", "r²SCAN+rVV10": "0", "PBEsol": "0", "HSE06": "0", "DD-PBE0": "+1"}, "its_mean_energy_of_solution_eV": {"from_its_crystal": {"r²SCAN": 2.59, "r²SCAN+rVV10": 2.61, "PBEsol": 2.73}, "from_the_free_atom": {"r²SCAN": -1.5, "r²SCAN+rVV10": -1.83, "PBEsol": -1.71, "HSE06": -0.64, "DD-PBE0": -1.15}}, "references'_moments_μB": {"an_atom_of_its_crystal": {"r²SCAN": 0.4, "r²SCAN+rVV10": 0.4, "PBEsol": 0.2}}, "mean_charge_levels_over_the_valence_edge_eV": {"r²SCAN": {"+2/+1": -0.2, "+1/0": 2.66, "0/−1": 5.12}, "r²SCAN+rVV10": {"+2/+1": -0.18, "+1/0": 2.66, "0/−1": 5.1}, "PBEsol": {"+2/+1": -0.02, "+1/0": 1.98, "0/−1": 4.64}, "HSE06": {"+2/+1": 0.5, "+1/0": 3.71, "0/−1": 6.01}, "DD-PBE0": {"+2/+1": 1.97, "+1/0": 6.07, "0/−1": 7.99}}, "methods_agree_on": {"the_stablest_charge": false, "the_sign_from_its_crystal": true, "the_sign_from_the_free_atom": true}, "by_charge": {"−1": {"mean_from_its_crystal_eV": {"r²SCAN": 4.53, "r²SCAN+rVV10": 4.59, "PBEsol": 4.53}, "mean_from_the_free_atom_eV": {"r²SCAN": 0.44, "r²SCAN+rVV10": 0.15, "PBEsol": 0.09, "HSE06": 1.62, "DD-PBE0": 2.37}, "r²SCAN_lowest_sites": {"cell 1": {"from_its_crystal_eV": 4.6, "charge_correction_in_that_eV": 0.34, "film's_bonds_changed": {"broken": {"Si–O": 1}, "made": {"B–O": 1}}, "neighbours_Å": "O 2.18, Si 2.23, O 2.41", "guest's_Bader_charge_e": -0.2, "cell's_moment_μB": 1.0, "guest's_Hirshfeld_moment_μB": 0.55, "highest_filled_level": {"over_the_film's_valence_edge_eV": 4.46, "share_on_the_guest": 0.48}, "lowest_empty_level": {"over_the_film's_valence_edge_eV": 5.6, "share_on_the_guest": 0.54}, "atoms_within_3.6_Å_of_the_guest_xyz": "O -2.01 -0.27 -0.79; Si 1.54 -1.45 -0.71; O 1.68 1.10 1.34; Si -2.40 -1.49 0.21; O -0.37 0.42 2.93; O -2.19 -1.04 1.75; O 2.93 -0.57 -0.41; Si 3.07 0.66 0.61; O 1.50 -1.65 -2.34; Si 1.13 1.02 2.89; O -1.58 -2.87 -0.01; B -2.39 0.00 -2.25; O -1.30 0.64 -2.98; Si -1.41 -0.80 3.13; O 1.98 -2.97 -0.20"}, "cell 2": {"from_its_crystal_eV": 4.46, "charge_correction_in_that_eV": 0.38, "film's_bonds_changed": {"broken": {"Si–O": 1}, "made": {"B–O": 1}}, "neighbours_Å": "O 2.17, Si 2.23", "guest's_Bader_charge_e": -0.31, "cell's_moment_μB": 1.0, "guest's_Hirshfeld_moment_μB": 0.63, "highest_filled_level": {"over_the_film's_valence_edge_eV": 3.82, "share_on_the_guest": 0.57}, "lowest_empty_level": {"over_the_film's_valence_edge_eV": 5.11, "share_on_the_guest": 0.62}, "atoms_within_3.6_Å_of_the_guest_xyz": "O 1.72 0.86 -0.99; Si -1.14 -1.30 -1.42; B 0.95 1.67 -1.78; O 0.92 2.55 1.48; O -1.23 -2.80 -0.70; O 0.47 2.84 -1.25; O -0.39 -1.66 -2.84; Si 0.20 3.36 0.26; O -1.49 -2.58 1.67; O -2.67 -1.01 -1.92; B 3.21 0.84 -1.03; O 0.75 1.38 -3.11; B -1.09 -3.27 0.56"}}}, "0": {"mean_from_its_crystal_eV": {"r²SCAN": 2.59, "r²SCAN+rVV10": 2.61, "PBEsol": 2.73}, "mean_from_the_free_atom_eV": {"r²SCAN": -1.5, "r²SCAN+rVV10": -1.83, "PBEsol": -1.71, "HSE06": -0.64, "DD-PBE0": -0.35}, "r²SCAN_lowest_sites": {"cell 1": {"from_its_crystal_eV": 2.62, "film's_bonds_changed": "none", "neighbours_Å": "O 2.11, O 2.22", "guest's_Bader_charge_e": 0.08, "cell's_moment_μB": 0, "highest_filled_level": {"over_the_film's_valence_edge_eV": 3.09, "share_on_the_guest": 0.83}, "atoms_within_3.6_Å_of_the_guest_xyz": "O -0.20 -1.01 1.84; O 0.13 1.05 -1.95; B 1.21 -0.97 1.74; O 1.92 0.00 2.41; O -2.88 -0.72 -0.84; Si 0.06 -0.14 -3.09; Si -1.12 -2.37 1.69; O 1.83 -2.15 1.38; O 1.12 -1.30 -2.72; Si 0.02 2.68 -1.78; B -0.46 -3.22 -0.86; O 1.09 3.14 -0.68; O -0.62 -3.32 0.49; O -1.46 -0.67 -3.11; Si -2.38 -1.57 -2.12; O -2.65 -1.89 1.52"}, "cell 2": {"from_its_crystal_eV": 2.56, "film's_bonds_changed": "none", "neighbours_Å": "O 2.22, B 2.23, B 2.28, O 2.37", "guest's_Bader_charge_e": 0.16, "cell's_moment_μB": 0, "highest_filled_level": {"over_the_film's_valence_edge_eV": 2.44, "share_on_the_guest": 0.84}, "lowest_empty_level": {"over_the_film's_valence_edge_eV": 5.6, "share_on_the_guest": 0.35}, "atoms_within_3.6_Å_of_the_guest_xyz": "O 0.75 2.06 0.32; B -0.81 -0.48 2.02; B 1.89 1.28 0.00; O 0.87 -2.00 -0.93; O -2.04 -0.84 1.44; O 0.06 -1.51 2.39; O -0.77 0.72 2.72; O -0.81 -1.07 -2.62; O 2.39 1.28 -1.28; O 2.74 0.90 0.98; Si 0.69 -1.69 -2.53; B 2.06 -2.34 -0.30; O 2.26 -2.14 1.01; Si 1.66 -1.67 2.45; Si 0.15 3.44 -0.30; O -1.26 3.16 -1.00; O 1.76 -0.58 -3.03; Si 1.94 1.03 -2.80"}}}, "+1": {"mean_from_its_crystal_eV": {"r²SCAN": 3.11, "r²SCAN+rVV10": 3.06, "PBEsol": 3.6}, "mean_from_the_free_atom_eV": {"r²SCAN": -0.98, "r²SCAN+rVV10": -1.38, "PBEsol": -0.84, "HSE06": -0.61, "DD-PBE0": -1.15}, "r²SCAN_lowest_sites": {"cell 1": {"from_its_crystal_eV": 3.16, "charge_correction_in_that_eV": 0.41, "film's_bonds_changed": "none", "neighbours_Å": "O 2.17, O 2.19, O 2.31, O 2.49", "guest's_Bader_charge_e": 0.65, "cell's_moment_μB": 1.0, "guest's_Hirshfeld_moment_μB": 0.82, "highest_filled_level": {"over_the_film's_valence_edge_eV": 0.52, "share_on_the_guest": 0.9}, "lowest_empty_level": {"over_the_film's_valence_edge_eV": 2.45, "share_on_the_guest": 0.78}, "atoms_within_3.6_Å_of_the_guest_xyz": "O -2.09 -0.56 0.26; O 2.08 0.61 -0.30; O -0.08 0.96 2.10; O 0.62 0.04 -2.41; Si 2.05 0.67 -1.96; Si -2.09 -2.20 0.18; Si -0.93 2.34 1.74; Si -2.98 0.83 0.07; O -2.31 1.91 1.04; B 1.00 0.71 2.95; O 2.20 0.40 2.36; Si 2.86 1.15 1.08; O -1.11 -2.78 1.30; O -1.49 -2.65 -1.25; O -0.01 3.22 0.74; O -2.80 1.31 -1.45"}, "cell 2": {"from_its_crystal_eV": 3.06, "charge_correction_in_that_eV": 0.41, "film's_bonds_changed": "none", "neighbours_Å": "O 2.17, O 2.22, O 2.43, O 2.60", "guest's_Bader_charge_e": 0.68, "cell's_moment_μB": 1.0, "guest's_Hirshfeld_moment_μB": 0.84, "highest_filled_level": {"over_the_film's_valence_edge_eV": 0.51, "share_on_the_guest": 0.9}, "lowest_empty_level": {"over_the_film's_valence_edge_eV": 2.14, "share_on_the_guest": 0.81}, "atoms_within_3.6_Å_of_the_guest_xyz": "O 0.10 1.24 -1.78; O -0.24 -1.43 1.68; O -1.42 1.72 0.98; O -0.50 -2.53 -0.34; B -0.65 -2.59 1.02; B -1.41 -2.35 -1.35; O -0.11 0.86 3.01; Si -0.50 2.22 2.22; Si -0.70 -0.65 3.07; Si -1.39 1.62 -2.44; O 0.82 2.84 1.54; Si 1.56 1.84 -2.32; Si -2.73 1.96 0.05; O -2.24 0.25 -2.56; O 2.77 0.96 -1.77; O -2.66 -1.87 -1.06; O -3.40 0.52 -0.23"}}}, "+2": {"mean_from_its_crystal_eV": {"r²SCAN": 6.49, "r²SCAN+rVV10": 6.35, "PBEsol": 6.46}, "mean_from_the_free_atom_eV": {"r²SCAN": 2.4, "r²SCAN+rVV10": 1.91, "PBEsol": 2.01, "HSE06": 2.64, "DD-PBE0": 2.15}, "r²SCAN_lowest_sites": {"cell 1": {"from_its_crystal_eV": 6.49, "charge_correction_in_that_eV": 1.69, "film's_bonds_changed": "none", "neighbours_Å": "O 2.03, O 2.04, O 2.11, O 2.29", "guest's_Bader_charge_e": 1.0, "cell's_moment_μB": 0, "lowest_empty_level": {"over_the_film's_valence_edge_eV": -0.59, "share_on_the_guest": 0.6}, "atoms_within_3.6_Å_of_the_guest_xyz": "O 1.96 0.50 -0.20; O -1.94 -0.61 0.17; O -0.15 0.68 1.99; O 0.51 -0.08 -2.23; Si 2.00 0.55 -1.90; Si -0.98 2.17 1.76; Si -2.02 -2.31 0.22; Si -3.03 0.70 0.07; O -0.02 3.02 0.80; O -2.36 1.79 1.04; B 0.92 0.49 2.97; Si 2.83 1.02 1.18; O 2.14 0.24 2.43; O -1.00 -2.80 1.35; O -1.50 -2.82 -1.21; O -2.94 1.19 -1.44"}, "cell 2": {"from_its_crystal_eV": 6.49, "charge_correction_in_that_eV": 1.67, "film's_bonds_changed": "none", "neighbours_Å": "O 2.02, O 2.04, O 2.11, O 2.16", "guest's_Bader_charge_e": 1.0, "cell's_moment_μB": 0, "lowest_empty_level": {"over_the_film's_valence_edge_eV": -0.44, "share_on_the_guest": 0.6}, "atoms_within_3.6_Å_of_the_guest_xyz": "O -0.08 -1.23 1.61; O 0.21 1.02 -1.76; O -1.01 1.65 0.84; O 0.02 -2.10 -0.48; B -0.28 -2.41 0.86; B -0.99 -2.26 -1.49; O -3.06 0.38 -0.18; Si -2.46 1.86 0.04; Si -0.20 2.25 2.18; Si -1.26 1.51 -2.49; O -2.27 -1.96 -1.12; O -0.01 0.93 3.09; Si -0.49 -0.60 3.13; Si 1.74 1.63 -2.26; O 1.19 2.72 1.54; O -2.14 0.17 -2.62; O 2.90 0.72 -1.68; Si -3.07 -0.59 -1.49; O -2.00 2.47 -1.41"}}}}, "run_times": ["the guest's starting places, by geometry alone, 2 runs: 11 to 12 s each on 4 vCPUs (AMD EPYC 9755).", "relaxations with a learned potential, and not DFT, 16 runs (111 atoms): 3 to 19 s each on one shared H100.", "relaxations at each charge, in r²SCAN at the searches' cutoff, in our DFT code, 2 runs (111 atoms): 211 to 268 s each on one H100.", "single points in r²SCAN, then r²SCAN+rVV10, then PBEsol, with the search for lower states, in our DFT code, 10 runs (110 to 111 atoms): 58 to 373 s each on 8 vCPUs (AMD EPYC, AMD EPYC 9755).", "single points in HSE06, then DD-PBE0, with the search for lower states, in our DFT code, 2 runs (110 atoms): 16 to 19 s each on one H200.", "single points in HSE06, then DD-PBE0, with the search for lower states, in our DFT code, 8 runs (111 atoms): 27 to 84 s each on one H100.", "relaxations of the film with the guest taken out, in r²SCAN at the searches' cutoff, in our DFT code, 2 runs (110 atoms): 612 to 638 s each on 4 vCPUs (AMD EPYC 9755).", "single points in r²SCAN, with the search for lower states, in our DFT code, 2 runs (110 atoms): 46 to 94 s each on 8 vCPUs (AMD EPYC 9755).", "the free atom in r²SCAN, in our DFT code (1 atoms): 465 s on 8 vCPUs (AMD EPYC).", "the free atom in r²SCAN+rVV10, in our DFT code (1 atoms): 400 s on 8 vCPUs (AMD EPYC).", "the free atom in PBEsol, in our DFT code (1 atoms): 123 s on 8 vCPUs (AMD EPYC).", "the free atom in HSE06, in our DFT code (1 atoms): 120 s on 8 vCPUs (AMD EPYC).", "the free atom in DD-PBE0, in our DFT code (1 atoms): 153 s on 8 vCPUs (AMD EPYC 9755).", "the guest's own crystal, relaxed in r²SCAN, in our DFT code (1 atoms): 10 s on 8 vCPUs (AMD EPYC).", "the guest's own crystal, relaxed in r²SCAN+rVV10, in our DFT code (1 atoms): 13 s on 8 vCPUs (AMD EPYC).", "the guest's own crystal, relaxed in PBEsol, in our DFT code (1 atoms): 11 s on 8 vCPUs (AMD EPYC)."]}